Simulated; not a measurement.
{"formula": "SrScSi4N7", "space_group": "P6_3mc", "property": "Seebeck coefficient against doping and temperature", "of": {"carriers": "electrons"}, "method": {"name": "Boltzmann equation at a constant relaxation time, on HSE06's bands with spin–orbit coupling, as our own script fitted them to its levels and r²SCAN's", "program": "The DFT code and BoltzTraP2 26.3.1"}, "notes": ["BoltzTraP2 interpolated the bands from 105 k-points that symmetry leaves distinct, and misses further points near the edges by about 6 meV.", "Each mass is that of one parabolic band with as many electrons and the same conductivity or Seebeck coefficient.", "The values without an axis are for grains of all orientations side by side.", "While one sign of carrier conducts, the coefficient depends on how the relaxation time changes with energy, and not on its length. The second set of values has scattering in proportion to the density of states, which in doped crystals missed measurements by more, nearly always falling short, and sometimes had the wrong sign.", "Doping only moves the Fermi level in the static crystal's bands, which is crude at 10²¹ per cm³. Phonon drag and polarons are left out, and whether the crystal can be so doped or so heated isn't calculated.", "The remaining notes are on the crystal's structure and ground state.", "The gap in r²SCAN is typically 20 to 30% too narrow, by our tests."], "caution": "Some of these results are doubtful; see the notes after them.", "values": {"net_doping_per_cm3": [1e+18, 1e+19, 1e+20, 1e+21], "seebeck_coefficient_microvolt_per_K": {"300 K": [-496, -303, -132, -68], "600 K": [-616, -419, -235, -120], "900 K": [-702, -504, -314, -161]}, "seebeck_coefficient_with_scattering_by_density_of_states_microvolt_per_K": {"300 K": [-400, -217, -76, -5], "600 K": [-516, -321, -139, -27], "900 K": [-587, -390, -200, -60]}, "seebeck_coefficient_by_axis_microvolt_per_K": {"a": {"300 K": [-512, -318, -140, -75], "600 K": [-631, -434, -248, -132], "900 K": [-719, -521, -330, -174]}, "c": {"300 K": [-471, -279, -116, -46], "600 K": [-584, -388, -205, -80], "900 K": [-656, -459, -268, -110]}}, "conductivity_over_relaxation_time_1e18_per_ohm_m_s": {"300 K": [0.046, 0.46, 4.5, 30], "600 K": [0.04, 0.4, 3.8, 29], "900 K": [0.034, 0.34, 3.3, 28]}, "conductivity_over_relaxation_time_by_axis_1e18_per_ohm_m_s": {"a": {"300 K": [0.042, 0.42, 4.6, 33], "600 K": [0.041, 0.41, 4.0, 34], "900 K": [0.037, 0.37, 3.7, 33]}, "c": {"300 K": [0.054, 0.53, 4.5, 22], "600 K": [0.039, 0.38, 3.4, 20], "900 K": [0.027, 0.27, 2.5, 17]}}, "fermi_level_above_the_conduction_band_bottom_eV": {"300 K": [-0.07, -0.01, 0.08, 0.25], "600 K": [-0.22, -0.1, 0.03, 0.23], "900 K": [-0.4, -0.22, -0.04, 0.19]}, "conductivity_mass_in_electron_masses": {"300 K": [0.61, 0.62, 0.62, 0.95], "600 K": [0.7, 0.7, 0.73, 0.96], "900 K": [0.83, 0.83, 0.86, 1.0]}, "seebeck_mass_in_electron_masses": {"300 K": [1.0, 1.0, 1.1, 2.3], "600 K": [1.3, 1.3, 1.4, 2.3], "900 K": [1.7, 1.7, 1.8, 2.3]}, "highest_power_factor_over_relaxation_time_1e10_W_per_m_K2_s": {"300 K": 14, "600 K": 42, "900 K": 72}, "doping_at_that_power_factor_per_cm3": {"300 K": 1e+21, "600 K": 1e+21, "900 K": 1e+21}, "seebeck_coefficient_at_that_power_factor_microvolt_per_K": {"300 K": -68, "600 K": -120, "900 K": -161}, "with_a_coefficient_of_at_least_100_microvolt_per_K": {"highest_power_factor_over_relaxation_time_1e10_W_per_m_K2_s": {"300 K": 7.9}, "doping_at_that_power_factor_per_cm3": {"300 K": 1e+20}, "seebeck_coefficient_at_that_power_factor_microvolt_per_K": {"300 K": -134}}, "gap_of_these_bands_eV": 4.34}, "structure": {"cell": {"a": 5.898, "c": 9.603}, "sites": [["Sr", "2b", "1/3", "2/3", 0], ["Sc", "2b", "1/3", "2/3", 0.3727], ["Si", "2a", 0, 0, 0.4463], ["Si", "6c", 0.1737, 0.8263, 0.6826], ["N", "2a", 0, 0, 0.2546], ["N", "6c", 0.1572, 0.8428, 0.5051], ["N", "6c", 0.4921, 0.5079, 0.7393]], "relaxed_in": "r²SCAN", "starting_structure": "a calculated one from the Materials Cloud three-dimensional crystals database, as copied in the data set Massive Atomic Diversity"}, "ground_state": {"method": "r²SCAN", "program": "dft", "energy_above_hull_meV_per_atom": 0, "magnetic_order": "none"}, "notes_on_the_results": {"notes": ["The bands are r²SCAN's, corrected by a fit to HSE06's own levels at 60 k-points. Near the edges the fit misses a point that is left out of it by about 27 meV, on average.", "The bands have a gap of 4.34 eV, against a gap of 3.56 eV in r²SCAN with spin–orbit coupling.", "Within 0.3 eV of their bottom, the conduction bands have minima at Γ (one valley), at Γ (one valley, with one spin, 0.04 eV higher), at Γ (one valley, 0.06 eV higher), at Γ (one valley, 0.10 eV higher) and further off at other points. Near the conduction band's bottom the fit misses one of HSE06's own levels by 75 meV, so a valley there may be only the fit's, and the electrons' masses and coefficients may be well off. Valleys with a barrier of under 15 meV between them count as one. Where the coupling parts the spins, a valley that is named for a point may lie beside it.", "The highest power factor is sought among the dopings of 10¹⁷ to 10²¹ per cm³ that give the coefficient the carriers' own sign, and leave the Fermi level within 0.5 eV of the gap. At 300, 600 and 900 K it is still rising at one of those limits. At 300 K its coefficient is under 100 μV/K in size, so the carriers' own conduction of heat would leave a poor thermoelectric."], "on_the_method": {"known_error": "In our only tests with gaps over 1 eV in r²SCAN, on three oxides and TiCoSb, whose gaps reach 2.2 eV, it fell short of all 14 measured coefficients, typically by a third."}}, "run_times": {"this_property": ["r²SCAN+SOC single point with band energies, 6 runs (26 atoms, 48 k-points): from 19 s (bands at 3 k-points) to 76 s (bands at 59 k-points) on 16 vCPUs (AMD EPYC), summing to 4.2 min.", "Gaussian-process model of a hybrid's correction to the bands, 5 runs: 2 to 4 s each on 4 vCPUs (AMD EPYC), summing to 12 s.", "HSE06+SOC single point with band energies, 5 runs (26 atoms, 18 k-points, light settings): from 4.4 min (bands at 9 k-points) to 7.0 min (bands at 12 k-points) on 16 vCPUs (AMD EPYC), summing to 27 min.", "BoltzTraP2, band interpolation and Boltzmann transport (26 atoms, 34 bands, 105 irreducible k-points): 9 s on 4 vCPUs (AMD EPYC).", "BoltzTraP2, band interpolation and search for valleys (26 atoms, 34 bands, 105 irreducible k-points): 4 s on 4 vCPUs (AMD EPYC).", "Together these used 8.4 vCPU-hours."]}}